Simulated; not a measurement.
{"formula": "InSiPo", "space_group": "R-3m", "property": "spin–orbit splittings at the band edges", "method": {"name": "r²SCAN with spin–orbit coupling", "program": "dft", "known_error": "In our tests on 11 semiconductors with no atom heavier than tellurium, r²SCAN's split-off energies were typically 5% under the measured ones (in Carrier and Wei, arXiv:cond-mat/0403409), while its gaps are usually too narrow, and its spin splittings have had only one test against measurement (Sakano et al., arXiv:1205.3005)."}, "notes": ["The bands, and so the gap, were made self-consistent with spin–orbit coupling, with no atom moved.", "The remaining notes are on the crystal's structure and ground state.", "Nearly all the compounds of Po from which the hull is built are copies of like elements' compounds, so a missing competing phase is likelier than usual.", "Without spin–orbit coupling, the gap in r²SCAN+rVV10 of a compound of Pb, Bi or Po can be far wider than the real one, as it is in PbTe and Bi₂Te₃.", "With spin–orbit coupling a gap in r²SCAN+rVV10 is usually too narrow, so it needn't be nearer the real one than the gap without."], "values": {"r²SCAN_gap_without_the_coupling_eV": 0.24, "r²SCAN_gap_with_the_coupling_eV": 0.0}, "structure": {"cell": {"a": 4.164, "c": 37.254}, "sites": [["In", "6c", 0, 0, 0.2549], ["Si", "6c", 0, 0, 0.3242], ["Po", "6c", 0, 0, 0.1208]], "relaxed_in": "r²SCAN+rVV10", "starting_structure": "a guess, made by putting other elements into a structure that a learned potential had relaxed, and scaling its cell"}, "ground_state": {"method": "r²SCAN+rVV10", "program": "dft", "energy_above_hull_meV_per_atom": 132, "magnetic_order": "none"}, "notes_on_the_results": {"notes": ["With the coupling any gap is under 0.05 eV in this functional, so there are no band edges to tell of."]}, "run_times": {"this_property": ["r²SCAN single point, 2 runs (6 atoms): 7 s (64 k-points) and 12 s (225 k-points) on 4 vCPUs (Intel Xeon).", "r²SCAN single point with band energies, 3 runs (6 atoms, 128 k-points): from 8 s (bands at 3 k-points) to 26 s (bands at 89 k-points) on 4 vCPUs (Intel Xeon), summing to 48 s.", "r²SCAN+SOC single point with band energies (6 atoms, 100 k-points, with a search for the band edges over many further k-points): 5.5 min on 16 vCPUs (Intel Xeon).", "Together these used 92 vCPU-minutes."]}}